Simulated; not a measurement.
{"formula": "Ca2Pd6ZnB", "space_group": "R-3m", "property": "relaxed structure and formation energy", "method": {"name": "r²SCAN", "program": "dft", "known_error": "On alloys and other crystals with few anions or none in our tests, it missed measured formation enthalpies by 0.05 eV per atom and volumes by 1.5% on average. Its competing phases and elements may have used any of our builds. Put on one zero, their energies agreed within 0.13 meV per atom in nine of ten, but about one magnetic run in fifty ended in another state."}, "notes": ["A learned potential took the relaxation's first steps, and DFT finished it. No distortion of lower symmetry was looked for, except any that an order of spins or orbitals brings, so the crystal may be unstable against one.", "The hull is built from a list of measured and predicted phases of these elements, in the same method. Most of those were relaxed by a learned potential and then loosely by DFT, which in a few left the potential's cell as it was.", "In our tests the cohesive energies of 22 transition metals missed by 0.4 eV per atom on average, and a compound carries its elements' errors in proportion.", "The states at the Fermi level are averaged over about 0.1 eV.", "Our list of phases has no other structure of this formula, so none was compared."], "structure": {"cell": {"a": 5.711, "c": 18.743}, "sites": [["Ca", "6c", 0, 0, 0.2803], ["Pd", "18h", 0.1611, 0.8389, 0.1046], ["Zn", "3a", 0, 0, 0], ["B", "3b", 0, 0, 0.5]], "relaxed_in": "r²SCAN", "before_relaxation": {"source": "a calculated one from the Alexandria database", "space_group": "R-3m", "cell": {"a": 5.787, "c": 18.844}, "sites": [["Ca", "6c", 0, 0, 0.2789], ["Pd", "18h", 0.1612, 0.8388, 0.1049], ["Zn", "3a", 0, 0, 0], ["B", "3b", 0, 0, 0.5]]}}, "values": {"formation_energy_eV_per_atom": -0.591, "energy_above_hull_meV_per_atom": 91, "cohesive_energy_eV_per_atom": 4.23, "band_gap_eV": 0.0, "states_at_fermi_level_per_eV_per_atom": 0.27, "unenhanced_sommerfeld_coefficient_mJ_per_K2_per_mol_of_atoms": 0.63, "density_g_per_cm3": 7.48, "volume_Å3_per_atom": 17.64, "magnetic_order": "none", "dimensions_of_bonding": 3, "is_polar": false, "nearest_neighbours_Å": {"Pd–B": 2.06, "Pd–Zn": 2.53, "Ca–Pd": 3.01}, "neighbours": {"Ca": "12 Pd (6 at 3.01, 3 at 3.41 and 3 at 3.66 Å), 3 Zn at 3.44 Å and 3 Ca at 3.85 Å", "Pd": "1 B at 2.06 Å, 1 Zn at 2.53 Å, 6 Pd (2 at 2.76, 2 at 2.88 and 2 at 2.95 Å) and 4 Ca (2 at 3.01, 1 at 3.41 and 1 at 3.66 Å)", "Zn": "6 Pd at 2.53 Å and 6 Ca at 3.44 Å [distorted icosahedron]", "B": "6 Pd at 2.06 Å [BPd₆ octahedron]"}, "lowest_mixture_of_other_formulas": [{"formula": "Ca2Pd6B", "space_group": "Fm-3m", "share_of_atoms": 0.684, "formation_energy_eV_per_atom": -0.699, "structure_is_from": "Alexandria"}, {"formula": "PdZn", "space_group": "P4/mmm", "share_of_atoms": 0.156, "formation_energy_eV_per_atom": -0.596, "structure_is_from": "the Materials Project"}, {"formula": "Ca2Pd3Zn", "space_group": "R-3m", "share_of_atoms": 0.132, "formation_energy_eV_per_atom": -0.733, "structure_is_from": "Alexandria"}, {"formula": "CaB6", "space_group": "Pm-3m", "share_of_atoms": 0.028, "formation_energy_eV_per_atom": -0.477, "structure_is_from": "the Materials Project"}], "energy_above_that_mixture_meV_per_atom": 91}, "notes_on_the_results": {"notes": ["The formation energy is relative to fcc Ca, fcc Pd (ferromagnetic in r²SCAN, unlike the real metal; the moments lower that metal by about 10 meV per Pd atom), hcp Zn and α-rhombohedral B.", "No lower state came from starting with parallel spins."]}, "run_times": {"relaxation_and_ground_state": ["The learned potential PET-MAD, first guess at the structure, which DFT may not use (10 atoms): 16 s on 4 vCPUs (AMD EPYC).", "r²SCAN single point, 5 runs (10 atoms): from 7 s (200 k-points, light settings) to 18 s (675 k-points) on 4 vCPUs (Intel Xeon), summing to 69 s.", "r²SCAN relaxation, 2 runs (10 atoms): 8 s (675 k-points, 5 steps) and 9 s (245 k-points, 6 steps) on 16 vCPUs.", "r²SCAN single point with band energies (10 atoms, 245 k-points, bands at 165 k-points): 8 s on 16 vCPUs (AMD EPYC).", "Together these used 12 vCPU-minutes."]}}